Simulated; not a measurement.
{"formula": "C18H14ClP", "space_group": "P-1", "property": "Bader charges", "method": {"name": "r²SCAN+rVV10, with Bader's analysis of the density", "program": "our DFT code", "known_error": "In our tests on over 100 crystals, our DFT code's and VASP's mean charges of an element differed by 0.01 e in the median, and by about 0.3 e at most, in perchlorates, where our DFT code's match a calculation with all the electrons."}, "notes": ["Sites are numbered by element in the order of the structure's list, and are given only where an element's atoms differ by 0.05 e or more.", "A Bader charge is not an oxidation state: in a salt it's usually smaller, and in an alloy it also counts how the atoms share the space.", "Our own script averages the atoms' charges, and gives any maximum of the density on a bond between two like atoms of a non-metal or metalloid to those atoms.", "The remaining notes are on the crystal's structure and ground state.", "In a crystal of molecules, the gap in r²SCAN+rVV10 was typically 35 to 45% narrower than by G₀W₀ in our tests."], "values": {"mean_charges_e": {"C": -0.13, "H": 0.06, "P": 1.7, "Cl": -0.26}, "charges_of_unlike_sites_e": {"C1": -0.05, "C2": -0.6, "C3": -0.05, "C4": -0.05, "C5": -0.04, "C6": -0.05, "C7": -0.03, "C8": -0.56, "C9": -0.63, "C10": -0.05, "C11": -0.04, "C12": -0.03, "C13": 0.03, "C14": -0.05, "C15": -0.04, "C16": -0.03, "C17": -0.05, "C18": 0.01}, "mean_basin_volumes_Å3": {"C": 11.6, "H": 6.7, "P": 17.8, "Cl": 28.2}}, "structure": {"cell": {"a": 8.298, "b": 10.208, "c": 10.25, "alpha": 111.77, "beta": 99.22, "gamma": 111.54}, "sites": [["C", "2i", 0.0054, 0.0285, 0.2533], ["C", "2i", 0.0191, 0.8006, 0.2665], ["C", "2i", 0.0383, 0.0819, 0.6926], ["C", "2i", 0.1045, 0.0202, 0.1559], ["C", "2i", 0.1157, 0.7917, 0.1663], ["C", "2i", 0.1565, 0.9, 0.1102], ["C", "2i", 0.1765, 0.4958, 0.268], ["C", "2i", 0.1766, 0.6361, 0.3626], ["C", "2i", 0.2121, 0.5206, 0.7971], ["C", "2i", 0.2797, 0.6463, 0.7622], ["C", "2i", 0.3042, 0.5412, 0.9354], ["C", "2i", 0.3362, 0.4788, 0.2852], ["C", "2i", 0.3446, 0.7579, 0.4742], ["C", "2i", 0.4344, 0.7889, 0.8633], ["C", "2i", 0.4603, 0.6842, 0.0366], ["C", "2i", 0.5004, 0.6023, 0.3979], ["C", "2i", 0.4741, 0.1921, -0.0007], ["C", "2i", 0.5055, 0.7436, 0.4926], ["H", "2i", 0.0343, 0.8775, 0.7096], ["H", "2i", 0.0494, 0.3993, 0.1791], ["H", "2i", 0.114, 0.0746, 0.6154], ["H", "2i", 0.1415, 0.1073, 0.1153], ["H", "2i", 0.1612, 0.7012, 0.1333], ["H", "2i", 0.2314, 0.8914, 0.0325], ["H", "2i", 0.2119, 0.6311, 0.6538], ["H", "2i", 0.2553, 0.4454, 0.9647], ["H", "2i", 0.3339, 0.3698, 0.2101], ["H", "2i", 0.3518, 0.0814, 0.9208], ["H", "2i", 0.3678, 0.1582, 0.4199], ["H", "2i", 0.3749, 0.4103, 0.5869], ["H", "2i", 0.4845, 0.8842, 0.8336], ["H", "2i", 0.4699, 0.3021, 0.8566], ["P", "2i", 0.0266, 0.3309, 0.6469], ["Cl", "2i", 0.3569, 0.9368, 0.5965]], "relaxed_in": "r²SCAN+rVV10", "starting_structure": "a measured one from the Crystallography Open Database"}, "ground_state": {"method": "r²SCAN+rVV10", "program": "our DFT code", "energy_above_hull_meV_per_atom": 200, "magnetic_order": "none"}, "notes_on_the_results": {"notes": ["The remaining notes are on the crystal's structure and ground state.", "Its volume ends 8% smaller than in the measured structure from which it began. The calculation leaves out thermal and zero-point expansion."]}, "run_times": {"this_property": ["Our DFT code, r²SCAN+rVV10 single point with Bader charges (68 atoms, 64 k-points): 61 s on 16 vCPUs (Intel Xeon)."]}}